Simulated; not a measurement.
{"formula": "Cs2HgSe2", "space_group": "Pbam", "property": "the gap in a hybrid that is tuned to an exact condition in this crystal", "method": {"name": "an optimally tuned hybrid, starting from the crystal as relaxed in r²SCAN+rVV10", "program": "Our DFT code; Quantum ESPRESSO 7.5 and the patched development version 8.0dev_s227 for the tuning; Wannier90 4.0.3", "run_in": "an optimally tuned hybrid with spin–orbit coupling", "in_general": "It is a PBE-based variant of Wing et al.'s hybrid (arXiv:2012.03278). Exact exchange has a share 1/ε∞ at long range. At short range it is tuned until removing an electron from a valence Wannier function costs its level's depth. Elements beyond Ni bring spin–orbit coupling. On 16 simple solids' measured cells, ours missed measured gaps by 0.13 eV on average, 0.4 at worst, allowing for omitted zero-point motion. Quantum ESPRESSO gives the energies, Wannier90 the function, pydefect the images' term and our DFT code the bands. Our own scripts find the share and the function's level and spread, and take spin–orbit coupling and off-mesh edges from a simpler hybrid.", "caveats": ["With r²SCAN's permittivity in place of a hybrid's, this version's gaps lay 0.1 eV under the published method's on average in 16 solids, and 0.3 eV under at most."]}, "notes": ["The crystal as relaxed in r²SCAN+rVV10 was calculated, with no atom moved, in a hybrid based on PBE whose share of exact exchange changes smoothly with the distance between electrons, from one value to another, and is half-way at 1.3 Å. That distance, set by a range parameter of 0.2 per bohr, is held fixed. Quantum ESPRESSO and Wannier90 tuned the share, and our DFT code gave the bands.", "None of the solids behind this hybrid's stated error has an element beyond Ba, so its error here may be larger."], "values": {"band_gap_by_the_optimally_tuned_hybrid_in_eV": 3.73, "excess_of_the_least_direct_gap_over_the_band_gap_by_the_optimally_tuned_hybrid_in_eV": 0.1, "tuned_share_of_exact_exchange_at_short_range_in_%": 36.9, "spread_of_the_Wannier_function_that_it's_tuned_on_in_Å²": 3.05}, "structure": {"cell": {"a": 8.221, "b": 10.265, "c": 4.734}, "sites": [["Cs", "4g", 0.1057, 0.3314, 0], ["Hg", "2b", 0, 0, 0.5], ["Se", "4h", 0.2282, 0.5933, 0.5]], "relaxed_in": "r²SCAN+rVV10", "starting_structure": "a measured one from the Crystallography Open Database"}, "notes_on_the_results": {"notes": ["At long range the share is 25.6%, the inverse of the electronic permittivity, which by perturbation theory in r²SCAN is 3.91, the mean of the principal values 3.35, 3.66 and 4.73.", "The share at short range was tuned on a Wannier function of the topmost isolated valence bands (5 per formula unit). Of the functions nearest to Se, which make up 99% of the levels near the valence top, it had the highest mean level in a first trial. Its centre is at Se, and its spread is 3.05 Å².", "In exact theory, taking an electron out of the highest filled level costs just that level's depth. A solid's bands are too spread out to show whether a hybrid obeys this, so it is asked of the function. In a cell of 40 atoms, with 0.46 eV added for the hole's periodic images, taking the electron out cost 0.12 eV more than the depth at a share of 30%, and within 0.01 eV of the depth at a share of 37%. A straight line through those gives the tuned share, 36.9%. An error of a tenth in the images' term would move that by 2.7 points.", "Band gap in the tuned hybrid, with spin–orbit coupling: 3.73 eV, indirect, from a point near k = (0.5, 0, 0.04) to Γ. The least direct gap is 3.84 eV, at Γ. Without the coupling the band gap is 3.84 eV. The change that the coupling makes was found on a coarser k-mesh. Here k is in the reciprocal axes of the conventional cell."]}, "run_times": {"this_calculation": ["Our DFT code, r²SCAN DFPT permittivity and Born charges with their ground state (10 atoms, 40 k-points, further k-points of its own for the field's response): 29 s on 16 vCPUs (Intel Xeon).", "pydefect, image-charge correction: 2 s on 4 vCPUs (AMD EPYC).", "Our DFT code, PBE-based global hybrid single point with band energies, 2 runs (10 atoms): 3.7 min (8 k-points, bands at 8 k-points) and 5.8 min (45 k-points, bands at 10 k-points) on 16 vCPUs (Intel Xeon).", "Our DFT code, range-separated hybrid single point, 2 runs (10 atoms): 54 s (8 k-points) and 2.6 min (45 k-points) on 16 vCPUs (Intel Xeon).", "Our DFT code, r²SCAN+SOC single point with band energies (10 atoms, 16 k-points, with a search for the band edges over many further k-points): 38 s on 16 vCPUs (Intel Xeon).", "Our DFT code, PBE-based global hybrid+SOC single point with band energies (10 atoms, 8 k-points, bands at 2 k-points): 21 min on 16 vCPUs (Intel Xeon)."]}}